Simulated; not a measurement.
{"formula": "Ba3MnFe2O8", "space_group": "P-3m1", "property": "Bader charges", "method": {"name": "r²SCAN+U (U = 1.7 eV on Mn and 2.5 eV on Fe), with Bader's analysis of the density", "program": "our DFT code", "known_error": "In our tests on over 100 crystals, our DFT code's and VASP's mean charges of an element differed by 0.01 e in the median, and by about 0.3 e at most, in perchlorates, where our DFT code's match a calculation with all the electrons."}, "notes": ["Sites are numbered by element in the order of the structure's list, and are given only where an element's atoms differ by 0.05 e or more.", "A Bader charge is not an oxidation state: in a salt it's usually smaller, and in an alloy it also counts how the atoms share the space.", "Our own script averages the atoms' charges, and gives any maximum of the density on a bond between two like atoms of a non-metal or metalloid to those atoms.", "The remaining notes are on the crystal's structure and ground state.", "In our tests on oxides, the gap in r²SCAN with a U missed measured ones by 0.5 eV on average, and was about as often too wide as too narrow.", "r²SCAN+U can choose the wrong magnetic order, or give one to a crystal that really has none."], "values": {"mean_charges_e": {"Ba": 1.58, "Mn": 1.98, "Fe": 1.73, "O": -1.27}, "charges_of_unlike_sites_e": {"Ba1": 1.64, "Ba2": 1.56}, "mean_basin_volumes_Å3": {"Ba": 22.9, "Mn": 7.1, "Fe": 9.2, "O": 14.2}}, "structure": {"cell": {"a": 5.696, "c": 7.387}, "sites": [["Ba", "1a", 0, 0, 0], ["Ba", "2d", "1/3", "2/3", 0.341], ["Mn", "1b", 0, 0, 0.5], ["Fe", "2d", "1/3", "2/3", 0.7667], ["O", "2d", "1/3", "2/3", 0.0065], ["O", "6i", 0.1588, 0.8412, 0.6602]], "relaxed_in": "r²SCAN+U (U = 1.7 eV on Mn and 2.5 eV on Fe)", "starting_structure": "a calculated one from the Alexandria database"}, "ground_state": {"method": "r²SCAN+U", "program": "our DFT code", "energy_above_hull_meV_per_atom": 81, "magnetic_order": "antiferromagnetic"}, "run_times": {"this_property": ["Our DFT code, r²SCAN+U single point with Bader charges (28 atoms, 144 k-points, spin-polarised): 27 s on 16 vCPUs (AMD EPYC)."]}}